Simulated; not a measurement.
{"formula": "KCu3O(SO4)2Cl", "space_group": "Pnma", "property": "magnetic ground state among collinear orders", "method": {"name": "r²SCAN+U (U = 3 eV on Cu)", "program": "dft", "known_error": "It can choose the wrong order, or give one to a crystal that really has none, and on three antiferromagnets of divalent Cu in our tests, r²SCAN with a U made the strongest coupling 1.3 to 1.9 times the measured one. Its competing phases and elements may have used any of our builds. Put on one zero, their energies agreed within 0.13 meV per atom in nine of ten, but about one magnetic run in fifty ended in another state."}, "notes": ["The moments are spins alone, and a site's is that within a sphere whose radius is about 0.4 of its atom's shortest bond.", "A label such as Cu1 counts that element's sites, in the structure's order.", "A measured crystal that otherwise matches it is reported with a distortion to a lower symmetry, which the calculated one lacks.", "In our tests on ten oxides and oxychlorides of divalent Cu, the gap in r²SCAN with a U missed measured ones by 0.4 eV on average, and was from 1.0 too narrow to 0.4 too wide."], "caution": "Some of these results are doubtful; see the notes after them.", "values": {"magnetic_order": "antiferromagnetic", "kind_of_order_is_decided_in_this_method": true, "net_moment_μB_per_formula_unit": 0.0, "site_moments_μB": {"Cu1": [0.7, -0.7], "Cu2": [0.7, -0.7], "Cu3": [0.7, -0.7], "Cl": [0.13, -0.13], "O5": [0.03, -0.03], "O1": [0.21, -0.21], "O7": [0.04, -0.04]}, "list_of_orders": [{"order": "the ground state's order (spins opposed in half of the Cu1–Cu2 pairs at 2.99 Å, none of the Cu2–Cu3 pairs at 3.18 Å, all of the Cu1–Cu1 pairs at 3.52 Å, none of the Cu2–Cu3 pairs at 5.01 Å and all at 5.12 Å)", "energy_meV_per_magnetic_atom": -11.8}, {"order": "spins opposed in half of the Cu1–Cu2 pairs at 2.99 Å, none of the Cu2–Cu3 pairs at 3.18 Å, all of the Cu1–Cu1 pairs at 3.52 Å, all of the Cu2–Cu3 pairs at 5.01 Å and none at 5.12 Å", "energy_meV_per_magnetic_atom": -11.6}, {"order": "spins opposed in half of the Cu1–Cu2 pairs at 2.99 Å, none of the Cu2–Cu3 pairs at 3.18 Å, all of the Cu1–Cu1 pairs at 3.52 Å, half of the Cu2–Cu3 pairs at 5.01 Å and half at 5.12 Å", "energy_meV_per_magnetic_atom": -10.5}, {"order": "spins opposed in all of the Cu1–Cu2 pairs at 2.99 Å, half of the Cu2–Cu3 pairs at 3.18 Å, none of the Cu1–Cu1 pairs at 3.52 Å, half of the Cu2–Cu3 pairs at 5.01 Å and half at 5.12 Å", "energy_meV_per_magnetic_atom": -0.3}, {"order": "parallel spins", "energy_meV_per_magnetic_atom": 0}]}, "structure": {"cell": {"a": 9.751, "b": 7.057, "c": 12.876}, "sites": [["K", "4c", 0.1381, 0.25, 0.4255], ["Cu", "4a", 0, 0, 0], ["Cu", "4c", 0.1518, 0.25, 0.8518], ["Cu", "4c", 0.2218, 0.25, 0.0928], ["S", "4c", 0.3316, 0.25, 0.6455], ["S", "4c", 0.4304, 0.25, 0.2902], ["Cl", "4c", 0.3621, 0.25, 0.9418], ["O", "4c", 0.0782, 0.25, 0.9901], ["O", "4c", 0.0832, 0.25, 0.2137], ["O", "4c", 0.206, 0.25, 0.7077], ["O", "4c", 0.3865, 0.25, 0.1791], ["O", "4c", 0.4553, 0.25, 0.7093], ["O", "8d", 0.1223, 0.581, 0.8447], ["O", "8d", 0.1734, 0.5798, 0.0758]], "relaxed_in": "r²SCAN+U (U = 3 eV on Cu)", "starting_structure": "a measured one from the Crystallography Open Database"}, "ground_state": {"method": "r²SCAN+U", "program": "dft", "energy_above_hull_meV_per_atom": 0}, "notes_on_the_results": {"notes": ["By their coarse meshes of k-points, the list's energies can be several meV off.", "The crystal's relaxation began in space group Pna2_1 with 64 atoms in the primitive cell, and ended within 0.03 Å of the higher symmetry of space group Pnma.", "Spins are opposed in half of the Cu1–Cu2 pairs at 2.99 Å and in half of the Cu1–Cu3 pairs at 3.04 Å.", "This is the lowest state found from 45 collinear starts. The list's distances and energies, per Cu, are from rougher runs with fewer k-points, on the structure relaxed from parallel spins. With the two compared states relaxed and with the full k-points, this state lies 12.3 meV per Cu below parallel spins. The list leaves out further states, from −9.6 up.", "In its magnetic order, a distortion shifts atoms by up to 0.02 Å, which is averaged out in the structure that is given.", "The electrons with a U may settle in several states, and this is the lowest that a search found in this cell."]}}